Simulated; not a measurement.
{"formula": "NbBe12", "space_group": "I4/mmm", "property": "surface energy and work function", "of": {"face": "(1 1 0)", "termination": "half a plane of Be, with 2 Be at 0.77 Å and 2 Be at 1.46 Å beneath it as cut"}, "method": {"name": "r²SCAN on a slab", "program": "dft", "known_error": "In our r²SCAN tests, work functions were 0.2 eV too low on average and up to 0.7 (37 faces of 16 crystals), and five elements' mean surface energies within 21% of measurement; compounds' are untested."}, "notes": ["The surface stress is rough: in our test on one face of a metal, it went from 0.8 to 1.9 N/m with the mesh and the thickness.", "The cut leaves half of one plane on each side, and a face that ends in a whole plane can have very different values.", "The cut breaks 82.9 Be–Be (2.12 to 2.60 Å) and 9.2 Nb–Be (2.80 Å) bonds per nm², for the two new faces together.", "The slab is bare and stoichiometric. A learned potential (PET-OMat) chose its cut and starting positions, from which r²SCAN relaxed it. A reconstruction may have been missed, and no other thickness was tried."], "values": {"surface_energy_J_per_m2": 2.55, "work_function_eV": 4.88, "tensile_surface_stress_averaged_over_directions_N_per_m": 2.3, "outer_atoms_move_out_from_slab_middle_A": {"Be": -0.09}}, "structure": {"cell": {"a": 7.331, "c": 4.189}, "sites": [["Nb", "2a", 0, 0, 0], ["Be", "8f", 0.25, 0.25, 0.25], ["Be", "8i", 0.3522, 0, 0], ["Be", "8j", 0.2828, 0.5, 0]], "relaxed_in": "r²SCAN", "starting_structure": "a calculated one from the Materials Project", "slab": {"atoms": 52, "thickness_A": 10.4, "surface_cell": {"a": 4.19, "b": 10.37, "gamma": 90.0}}}, "ground_state": {"method": "r²SCAN", "program": "dft", "energy_above_hull_meV_per_atom": 0, "magnetic_order": "none"}, "notes_on_the_results": {"notes": ["Another cut of this face gives 2.56 J/m², as the mean of its two sides."]}, "run_times": {"this_property": ["The learned potential PET-OMat, first guess at the structure, which DFT may not use (13 atoms): 22 s on 4 vCPUs (Intel Xeon).", "The learned potential PET-OMat, screening and relaxations of candidate slabs, 3 runs (at most 112 atoms): from 63 s (1 face) to 3.1 min (12 faces) on 16 vCPUs (Intel Xeon), summing to 5.3 min.", "r²SCAN relaxation in a fixed cell, 5 runs (cell with vacuum): from 22 s (26 atoms, 81 k-points, 5 steps) to 2.1 min (78 atoms, 28 k-points, 6 steps) on 16 vCPUs, summing to 3.7 min.", "r²SCAN single point, 10 runs: from 10 s (13 atoms, 13×13×13 k-mesh) to 82 s (78 atoms, 50 k-points, cell with vacuum) on 16 vCPUs, summing to 6.4 min.", "Together these used 4.1 vCPU-hours.", "These runs were for 5 cuts of its faces together."]}}